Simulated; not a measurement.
{"formula": "Tl5SbS4Cl2", "space_group": "Amm2", "property": "Bader charges", "method": {"name": "r²SCAN+rVV10, with Bader's analysis of the density", "program": "our DFT code", "known_error": "In our tests on over 100 crystals, our DFT code's and VASP's mean charges of an element differed by 0.01 e in the median, and by about 0.3 e at most, in perchlorates, where our DFT code's match a calculation with all the electrons."}, "notes": ["A Bader charge is not an oxidation state: in a salt it's usually smaller, and in an alloy it also counts how the atoms share the space.", "Our own script averages the atoms' charges, and gives any maximum of the density on a bond between two like atoms of a non-metal or metalloid to those atoms.", "The values leave out spin–orbit coupling.", "The remaining notes are on the crystal's structure and ground state.", "Without spin–orbit coupling, the gap in r²SCAN+rVV10 of a halide of Tl or Pb is typically about 10% too narrow."], "caution": "The crystal's structure or ground state is in some doubt; see the notes after the results.", "values": {"mean_charges_e": {"Tl": 0.66, "Sb": 1.64, "S": -0.87, "Cl": -0.72}, "mean_basin_volumes_Å3": {"Tl": 31.3, "Sb": 18.5, "S": 30.1, "Cl": 31.8}}, "structure": {"cell": {"a": 9.85, "b": 9.74, "c": 7.547}, "sites": [["Tl", "2a", 0, 0, 0], ["Tl", "8f", 0.2532, 0.1851, 0.4156], ["Sb", "2b", 0.5, 0, 0.8638], ["S", "4c", 0.2996, 0, 0.0333], ["S", "4e", 0.5, 0.1999, 0.6927], ["Cl", "4d", 0, 0.1993, 0.6959]], "relaxed_in": "r²SCAN+rVV10", "starting_structure": "a calculated one from the Alexandria database"}, "ground_state": {"method": "r²SCAN+rVV10", "program": "our DFT code", "energy_above_hull_meV_per_atom": 43, "magnetic_order": "none"}, "notes_on_the_results": {"notes": ["The remaining notes are on the crystal's structure and ground state.", "The crystal's relaxation moved far from the starting structure."]}, "run_times": {"this_property": ["Our DFT code, r²SCAN+rVV10 single point with Bader charges (12 atoms, 108 k-points): 71 s on 4 vCPUs (Intel Xeon)."]}}